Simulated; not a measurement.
{"formula": "ZnRhF6", "space_group": "R-3", "property": "surface energy and band edges", "of": {"face": "(0 1 -1 2)", "termination": "F, with 2 F at 1.25 Å beneath it as cut"}, "method": {"name": "r²SCAN on a slab, with HSE06 for the band edges that are marked so", "program": "dft", "known_error": "Magnets with a gap are untested, and on ten faces of other crystals ionisation energies were on average 0.8 eV too low in r²SCAN and 0.4 eV off in HSE06, and up to 1.7 and 1.1 too low."}, "notes": ["The slab was started in the crystal's magnetic order, and no other was tried at the face.", "The moments are sizes, for each element's outermost atoms, however deep those lie. Each is within a sphere whose radius is about 0.4 of its atom's shortest bond, so a change in that bond at the face changes the value by that alone.", "The cut parts a slightly buckled plane of atoms, and a face that ends in the whole plane can have very different values.", "The cut breaks 7.5 Zn–F (2.02 Å) bonds per nm², for the two new faces together.", "The slab's atoms weren't shaken in DFT, so any distortion that orders the orbitals at the face may have been missed. In our tests with a U on six faces whose ions have a choice of orbitals, shaking lowered two surface energies, by 12 and 23%.", "The slab is bare and stoichiometric. A learned potential (PET-OMat) chose its cut and starting positions, from which r²SCAN relaxed it, with its middle held. A reconstruction may have been missed.", "The remaining notes are on the crystal's structure and ground state.", "r²SCAN can choose the wrong magnetic order, or give one to a crystal that really has none."], "caution": "Some of these results are doubtful; see the notes after them.", "values": {"surface_energy_J_per_m2": 0.32, "ionisation_energy_eV": 8.36, "electron_affinity_eV": 8.01, "ionisation_energy_hse06_eV": 10.34, "electron_affinity_hse06_eV": 8.14, "gap_at_face_eV": 0.35, "tensile_surface_stress_averaged_over_directions_N_per_m": 0.5, "outer_atoms_move_out_from_slab_middle_A": {"F": 0.08}, "moment_within_spheres_of_topmost_atoms_μB": {"Rh": 0.56}, "their_moment_within_spheres_in_the_crystal_μB": {"Rh": 0.58}}, "structure": {"cell": {"a": 4.978, "c": 13.664}, "sites": [["Zn", "3a", 0, 0, 0], ["Rh", "3b", 0, 0, 0.5], ["F", "18f", 0.0118, 0.3628, 0.2486]], "relaxed_in": "r²SCAN", "starting_structure": "a calculated one from the Materials Project", "slab": {"atoms": 40, "thickness_A": 18.2, "surface_cell": {"a": 4.98, "b": 5.39, "gamma": 90.0}}}, "ground_state": {"method": "r²SCAN", "program": "dft", "energy_above_hull_meV_per_atom": 0, "magnetic_order": "ferromagnetic", "kind_of_order_is_decided_in_this_method": false}, "notes_on_the_results": {"notes": ["HSE06 changes the step in potential across the face by 0.6 eV, far more than usual, so its band edges are less sure.", "The remaining notes are on the crystal's structure and ground state.", "The magnetic order is undecided, since the lowest states are too close to rank with confidence.", "The gap depends on the order: in r²SCAN and on the same k-points, another state, with opposed spins and no net moment, has a gap that is 0.06 eV wider.", "Without a U, the gap in r²SCAN of a compound with moments on an open d shell can be several times too narrow.", "The ground state leaves out spin–orbit coupling, which is strong on Rh, and can change or remove the moments, and with them the order and any gap."]}, "run_times": {"this_property": ["The learned potential PET-OMat, first guess at the structure, which DFT may not use (8 atoms): 10 s on 4 vCPUs (Intel Xeon).", "The learned potential PET-OMat, screening and relaxations of candidate slabs, 3 runs (at most 96 atoms): from 91 s (1 face) to 8.9 min (14 faces) on 16 vCPUs, summing to 13 min.", "r²SCAN relaxation in a fixed cell, 14 runs (spin-polarised, cell with vacuum): from 24 s (24 atoms, 25 k-points, 7 steps) to 6.3 min (80 atoms, 40 k-points, 5 steps) on 16 vCPUs, summing to 32 min.", "r²SCAN single point, 22 runs (spin-polarised): from 13 s (24 atoms, 25 k-points, cell with vacuum) to 11 min (80 atoms, 77 k-points, cell with vacuum) on 16 vCPUs (AMD EPYC), summing to 66 min.", "r²SCAN single point, 2 runs (8 atoms, spin-polarised): 18 s (288 k-points) and 21 s (324 k-points) on 4 vCPUs (AMD EPYC).", "r²SCAN single point with band energies, 3 runs (spin-polarised, cell with vacuum): from 3.7 min (40 atoms, 121 k-points, bands at 38 k-points) to 10 min (80 atoms, 77 k-points, bands at 29 k-points) on 16 vCPUs, summing to 24 min.", "r²SCAN single point with band energies, 2 runs (8 atoms, bands at 1 k-point, spin-polarised): 8 s (81 k-points) and 10 s (6×6×6 k-mesh) on 4 vCPUs (AMD EPYC).", "HSE06 single point with band energies (8 atoms, 81 k-points, bands at 2 k-points, spin-polarised): 33 s on 16 vCPUs (AMD EPYC).", "HSE06 single point, 3 runs (spin-polarised, cell with vacuum): from 37 min (24 atoms, 20 k-points) to 3.2 h (48 atoms, 12 k-points) on 16 vCPUs (AMD EPYC), summing to 5.3 h.", "HSE06 single point, unfinished (48 atoms, 15 k-points, spin-polarised, cell with vacuum): 5.6 h on 16 vCPUs (AMD EPYC).", "Together these used 211 vCPU-hours.", "These runs were for 5 cuts of its faces together."]}}